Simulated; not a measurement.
{"material": "amorphous Zr₆₅Ni₁₉Ir₉W₇", "family": "amorphous metals", "design": {"base": "Zr", "second": "W", "second_percent": 7, "third": "Ir", "third_percent": 9, "fourth": "Ni", "fourth_percent": 19}, "nominal_atomic_percent": {"Ir": 9.0, "Ni": 19.0, "W": 7.0, "Zr": 65.0}, "method": "One cell of this glass, which learned potentials quenched from the melt and DFT then relaxed. One cell's values scatter about the glass's. So fast a quench leaves more disorder than a real glass has, and the composition may really crystallise or unmix. VASP then calculated the cells in r²SCAN at one k-point, without spin. A cell counts as relaxed if no force is over 0.15 eV/Å. For the moduli, our DFT code relaxed the atoms of this cell further, to a tolerance of 0.01 eV/Å, in r²SCAN at one k-point, at VASP's volume and with spin treated as in VASP. Atoms moved by up to 0.70 Å, so the moduli are of a slightly different structure from the other values'. Our DFT code then relaxed the atoms again under each of six strains, at ±1%. A cell gives no moduli if an atom then moves by over 0.15 Å. One k-point is coarse for a metal, so a finer mesh could move the moduli either way. The moduli are Voigt's averages, an upper bound. Neighbours are counted within the mean of their solid-angle shells, and their means are over the atoms. The mean bond length averages each kind of bond's median. The formation energy is from the elements' crystals and molecules, whose runs had their own cutoff and k-meshes, with no correction.", "check_against_measurements": {"summary": "Against measurements on amorphous metals, this method's mean error, and its root-mean-square error in a change, were: density 3% high and 9% (31 cases); Young's modulus 9% low and 17% (58 cases, and 2 with no value). Over amorphous materials of all sorts, they were 1% high and 2% for 50 bond lengths, and 1% high and 13% for 53 coordination numbers. No formation energy or thermal conductivity was compared. Magnetisations were compared almost only for alloys rich in Fe, Co and Ni. The spins start parallel, so a dilute alloy can keep a moment here and really be no ferromagnet, as Co₄₅Y₅₅ did, with 0.12 T. Moduli for which DFT relaxed the atoms under strain, as here, weren't compared with measurements. In those that were, a learned potential proposed how the atoms shift, which relaxes them less fully, and so gives stiffer values. So this record's method is probably further below measured moduli, on average, than that comparison shows.", "properties": {"density": {"bar": "missed, with an error in a change of 9%, against a bar of 5.5% and 80% for predicting no change", "least_change_taken_as_resolved": "10%"}, "Young's modulus": {"bar": "unchecked", "least_change_taken_as_resolved": "22%"}}}, "atoms_in_the_cell": {"Ir": 10, "Ni": 19, "W": 7, "Zr": 66}, "density_g_per_cm3": 8.698, "youngs_modulus_gpa": 61.791, "mean_coordination": 12.255, "mean_bond_length_angstrom": 3.029, "formation_energy_ev_per_atom": -0.241, "bulk_modulus_gpa": 124.207, "shear_modulus_gpa": 21.802, "failures": [], "structure_from_the_learned_potential": {"cubic_cell_side_angstrom": 12.557, "positions_angstrom": {"Ir": [[5.063, 6.618, 5.311], [8.28, 4.269, 3.072], [7.102, 8.389, 0.341], [1.438, 4.815, 9.448], [3.698, 5.947, 2.017], [9.642, 2.386, 10.253], [12.149, 3.266, 11.257], [7.301, 5.187, 8.546], [4.171, 2.447, 11.773], [0.018, 1.586, 6.81]], "Ni": [[4.749, 9.956, 8.322], [3.021, 11.327, 7.081], [5.094, 4.526, 0.329], [1.001, 7.799, 6.282], [10.632, 9.57, 1.817], [12.236, 8.475, 0.235], [1.339, 11.95, 10.874], [10.78, 10.3, 12.005], [7.789, 0.241, 2.1], [5.366, 10.15, 3.354], [8.137, 0.542, 6.507], [3.987, 11.79, 4.675], [12.295, 4.036, 1.28], [10.449, 7.748, 10.054], [4.35, 7.852, 9.568], [0.018, 10.912, 3.113], [2.764, 0.999, 8.13], [9.28, 0.231, 4.222], [11.401, 6.528, 1.483]], "W": [[1.821, 0.33, 2.778], [3.041, 4.443, 4.753], [11.418, 9.657, 7.555], [10.222, 5.127, 7.116], [2.156, 7.104, 10.463], [4.322, 2.295, 4.53], [8.855, 1.362, 12.409]], "Zr": [[8.286, 2.838, 7.877], [9.478, 10.183, 9.653], [2.215, 0.726, 5.555], [5.647, 7.741, 2.772], [7.314, 5.681, 0.849], [6.81, 2.636, 1.394], [4.491, 5.104, 9.802], [9.126, 7.696, 7.809], [7.474, 8.555, 5.13], [5.375, 4.184, 6.676], [3.284, 2.898, 1.923], [8.004, 10.062, 2.4], [4.664, 7.184, 12.137], [11.015, 7.347, 5.56], [6.007, 0.474, 12.026], [1.808, 2.041, 10.35], [10.305, 12.544, 7.589], [7.299, 7.019, 10.477], [11.794, 0.177, 4.62], [7.768, 0.334, 9.595], [5.236, 0.456, 6.816], [8.014, 5.492, 5.52], [2.455, 3.316, 7.398], [2.946, 6.341, 7.323], [12.45, 8.352, 3.115], [12.269, 6.045, 11.648], [0.547, 10.927, 0.591], [3.948, 12.03, 9.656], [2.988, 9.699, 11.251], [5.043, 0.259, 2.598], [2.197, 9.142, 8.274], [0.681, 2.718, 3.773], [10.816, 4.954, 3.528], [0.269, 1.629, 0.742], [7.415, 10.462, 7.441], [0.428, 4.979, 5.858], [5.225, 10.271, 0.706], [12.313, 6.749, 8.411], [2.013, 7.733, 0.852], [0.997, 10.205, 5.535], [0.676, 11.902, 8.289], [6.206, 9.892, 10.375], [9.724, 5.216, 9.949], [11.212, 0.235, 10.89], [5.604, 4.643, 3.449], [6.984, 11.612, 4.717], [9.89, 2.167, 2.565], [9.956, 4.091, 0.238], [9.671, 7.92, 12.475], [10.504, 12.061, 1.746], [2.646, 7.371, 4.297], [7.144, 3.539, 10.982], [3.047, 0.12, 0.255], [7.265, 2.204, 4.648], [2.802, 10.286, 2.796], [11.747, 3.309, 8.546], [10.123, 10.151, 4.823], [12.525, 9.362, 10.333], [9.119, 7.343, 2.965], [5.996, 7.411, 7.646], [8.38, 11.179, 12.256], [1.105, 5.452, 2.706], [10.32, 2.751, 5.602], [5.051, 2.263, 9.273], [2.378, 4.662, 12.199], [4.479, 9.54, 5.779]]}}, "structure_relaxed_by_dft": {"cubic_cell_side_angstrom": 12.547, "positions_angstrom": {"Ir": [[5.048, 6.614, 5.267], [8.288, 4.166, 3.141], [7.161, 8.46, 0.286], [1.512, 4.776, 9.303], [3.777, 5.89, 2.049], [9.668, 2.322, 10.177], [12.093, 3.327, 11.259], [7.267, 5.158, 8.554], [4.247, 2.488, 11.712], [0.041, 1.586, 6.672]], "Ni": [[4.995, 10.104, 8.132], [3.003, 11.302, 7.125], [5.158, 4.604, 0.211], [0.971, 7.778, 6.394], [10.669, 9.496, 1.853], [12.434, 8.481, 0.286], [1.409, 11.901, 10.775], [10.804, 10.297, 12.077], [7.729, 0.191, 2.001], [5.333, 10.188, 3.386], [8.0, 0.578, 6.531], [4.074, 11.883, 4.63], [12.288, 4.054, 1.278], [10.422, 7.643, 10.082], [4.333, 7.901, 9.549], [0.062, 10.877, 3.139], [2.603, 0.967, 8.211], [9.231, 0.208, 4.167], [11.323, 6.578, 1.494]], "W": [[1.89, 0.404, 2.772], [3.059, 4.524, 4.675], [11.349, 9.614, 7.62], [10.143, 5.062, 7.147], [2.109, 7.096, 10.483], [4.194, 2.272, 4.472], [8.909, 1.379, 12.397]], "Zr": [[8.278, 2.807, 7.891], [9.451, 10.167, 9.707], [2.156, 0.545, 5.576], [5.612, 7.778, 2.798], [7.312, 5.742, 0.926], [6.89, 2.668, 1.289], [4.411, 5.074, 9.791], [9.095, 7.658, 7.885], [7.412, 8.591, 5.182], [5.383, 4.118, 6.626], [3.288, 2.95, 1.863], [8.018, 10.096, 2.409], [4.666, 7.179, 12.097], [10.904, 7.26, 5.613], [6.02, 0.457, 11.963], [1.817, 2.156, 10.362], [10.234, 12.463, 7.48], [7.325, 6.925, 10.519], [11.772, 0.198, 4.482], [7.695, 0.27, 9.487], [5.174, 0.531, 6.803], [7.955, 5.478, 5.494], [2.498, 3.222, 7.25], [2.9, 6.316, 7.327], [12.378, 8.308, 3.217], [12.281, 6.09, 11.67], [0.603, 11.024, 0.581], [3.955, 11.984, 9.618], [2.913, 9.679, 11.39], [5.087, 0.308, 2.53], [2.292, 9.162, 8.383], [0.782, 2.769, 3.876], [10.787, 4.975, 3.475], [0.225, 1.663, 0.783], [7.595, 10.351, 7.451], [0.418, 5.02, 5.868], [5.196, 10.295, 0.707], [12.326, 6.752, 8.463], [2.175, 7.772, 1.117], [0.904, 10.125, 5.616], [0.586, 11.876, 8.264], [6.141, 9.766, 10.32], [9.765, 5.103, 9.94], [11.221, 0.217, 10.876], [5.615, 4.59, 3.432], [6.977, 11.596, 4.722], [9.929, 2.155, 2.523], [9.902, 4.108, 0.236], [9.714, 7.956, 12.501], [10.5, 12.043, 1.641], [2.588, 7.423, 4.36], [7.141, 3.562, 10.943], [3.074, 0.233, 0.189], [7.219, 2.117, 4.548], [2.788, 10.342, 2.872], [11.801, 3.225, 8.492], [10.093, 10.084, 4.858], [12.47, 9.345, 10.373], [9.086, 7.424, 3.097], [5.948, 7.338, 7.657], [8.321, 11.123, 12.216], [1.071, 5.489, 2.687], [10.306, 2.775, 5.548], [5.032, 2.252, 9.209], [2.355, 4.751, 12.227], [4.381, 9.521, 5.782]]}}, "run_times": ["tight r²SCAN relaxation in our DFT code, 6 runs (98 to 102 atoms): 133 to 195 s each on 16 vCPUs (AMD EPYC, Intel Xeon).", "r²SCAN relaxations in our DFT code at a strain of each sign, 29 runs (98 to 102 atoms): 116 to 293 s each on 16 vCPUs (AMD EPYC, Intel Xeon)."]}